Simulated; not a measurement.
{"formula": "AgAlS2", "space_group": "I-42d", "property": "an insulator's gap by self-consistent GW, with excitons in the screening", "method": {"name": "QSGW with the vertex, starting from the crystal as relaxed in r²SCAN", "program": "VASP 6.6.1; our DFT code", "as_run": ["QSGW with the vertex, by VASP on top of our DFT code's G₀W₀, on the structure that r²SCAN relaxed in our DFT code, without spin–orbit coupling or phonons. Starting from HSE06, the levels and orbitals are iterated in both G and the screening, first plainly and then with the attraction between electrons and holes in the screening."], "by_quantity": ["band gap, least direct gap: QSGW with the vertex"], "in_general": "Quasiparticle self-consistent GW, with a vertex that adds the attraction between electrons and holes to its screening, and so removes most of plain QSGW's excess. A like method missed measured gaps by 0.3 eV on average over 101 crystals (Großmann and colleagues, 2025). Spin–orbit coupling and phonons, which both narrow gaps, are left out. Our DFT code calculates the first step and VASP the further cycles. Our own scripts extrapolate the first step in plane waves and k-points, add the cycles' change, corrected for their coarse mesh, and interpolate onto denser bands.", "caveats": ["The vertex's step is from 8 k-points, with 26 filled bands and 48 empty ones. The numerical error is about ±0.20 eV, its largest part from the vertex's bands and cycles."]}, "notes": ["QSGW with the vertex, by VASP on top of our DFT code's G₀W₀, on the structure that r²SCAN relaxed in our DFT code, without spin–orbit coupling or phonons. Starting from HSE06, the levels and orbitals are iterated in both G and the screening, first plainly and then with the attraction between electrons and holes in the screening.", "The attraction between electrons and holes makes the electrons screen more strongly, and that is what narrows the gap."], "values": {"band_gap_by_QSGW_with_the_vertex_in_eV": 3.72, "least_direct_gap_by_QSGW_with_the_vertex_in_eV": 3.72}, "structure": {"cell": {"a": 5.732, "c": 10.34}, "sites": [["Ag", "4a", 0, 0, 0], ["Al", "4b", 0, 0, 0.5], ["S", "8d", 0.2953, 0.25, 0.125]], "relaxed_in": "r²SCAN", "starting_structure": "a measured one from the Crystallography Open Database"}, "notes_on_the_results": {"notes": ["Band gap by QSGW with the vertex: 3.72 eV, direct, at Γ. Other k-points, in another valley or along a flat band, lie so near an edge in energy that whether the gap is direct is too close to tell. Taken at face value, the valence band is about as high at a point near k = (0.57, 0, 0) as at Γ. Here k is in the reciprocal axes of the conventional cell.", "Between the two edge states HSE06 gives a gap of 3.17 eV, one step of GW from it gives 3.72, QSGW gives 4.14 and QSGW with the vertex gives 3.72."], "on_the_method": {"uncertainty_of_the_calculation": {"band gap": "0.2 eV"}}}, "run_times": {"this_calculation": ["Our DFT code, G₀W₀@HSE06 quasiparticle energies with their ground state, 2 runs (8 atoms, 420 bands, 100 eV screening cutoff): 39 s (16 k-points) and 76 s (32 k-points) on 4 vCPUs (Intel Xeon).", "Our DFT code, G₀W₀@r²SCAN quasiparticle energies with their ground state, 4 runs (8 atoms, 4 k-points): from 7 s (420 bands, 100 eV screening cutoff) to 50 s (1,659 bands, 260 eV screening cutoff) on 4 vCPUs (Intel Xeon), summing to 88 s.", "Our DFT code, r²SCAN single point with band energies (8 atoms, 75 k-points, bands at 5 k-points): 7 s on 4 vCPUs (Intel Xeon)."]}}